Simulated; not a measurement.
{"formula": "GaAs", "space_group": "F-43m", "property": "point defect", "of": {"defect": "C on Ga's site"}, "method": {"name": "r²SCAN supercell at one k-point, searched from several starting structures in PBEsol, corrected for its size, and set against HSE06's band edges, with the energies of the states that are stable or nearly so from a larger supercell of 128 atoms", "program": "VASP 6.6.1, with our DFT code for the band edges and the permittivity, and pydefect 0.10.1 for the correction", "known_error": "This sort of defect wasn't checked systematically, but donors' levels deeper than 0.1 eV were 0.4 eV from measured ones on average, and anion vacancies' 0.6 eV; formation energies were 0.5 eV off for Schottky and Frenkel pairs, nearly all in halides, and a like calculation of neutral oxygen vacancies was 0.8 eV off; those tests had no larger supercell."}, "caution": "Some of these results are doubtful; see the notes after them.", "structure": {"cell": {"a": 5.666}, "sites": [["Ga", "4a", 0, 0, 0], ["As", "4c", 0.25, 0.25, 0.25]], "relaxed_in": "r²SCAN", "starting_structure": "a measured one from the Crystallography Open Database"}, "values": {"host_band_gap_eV": 1.35, "stable_charges": [1, 0, -1], "transition_levels": [{"charges": "+1/0", "above_valence_band_eV": 0.86, "below_conduction_band_eV": 0.49}, {"charges": "0/-1", "above_valence_band_eV": 1.2, "below_conduction_band_eV": 0.16}], "formation_energy_with_fermi_level_at_valence_band_top_eV": {"+1": 3.33, "0": 4.2, "-1": 5.39, "-2": 7.11}, "formation_energy_with_fermi_level_in_mid_gap_eV": 4.01, "growth_for_these_energies": {"favours_the_defect": "most", "chemical_potentials_from_elements_at_0_K_eV": {"C": 0.0, "Ga": -0.91}, "in_equilibrium_with": ["elemental As", "elemental C"]}, "unpaired_electrons": {"+1": 0, "0": 1, "-1": 0}, "capture_of_a_carrier": {"charge_before": 0, "captures": "hole", "zero_phonon_line_eV": 0.86, "relaxation_energy_eV": 0.13, "mean_phonon_energy_meV": 25, "huang_rhys_factor": 5.3, "classical_barrier_to_nonradiative_capture_eV": 1.0, "emission_peak_if_radiative_eV": 0.73, "emission_width_at_300_K_eV": 0.2}}, "measured": ["Measured on GaAs (F-43m): defect level above the valence band 0.026 eV (for C, shallow acceptor).", "Measured on GaAs (F-43m): defect level above the valence band 26.7 meV (for C, acceptor).", "Measured on GaAs (F-43m): defect level above the valence band 0.027 eV (for C, acceptor).", "Measured on GaAs (zincblende, F-43m): defect level above the valence band 0.026 eV (for C, acceptor).", "Measured on GaAs (F-43m): defect level above the valence band 26.4 meV (for C, acceptor).", "Measured on GaAs (F-43m): defect level above the valence band 25 meV (for C, substitutional acceptor).", "Measured on GaAs (F-43m): defect level below the conduction band 6 meV (for C, donor).", "Measured on GaAs (F-43m): defect level below the conduction band 0.005913 eV (for C, donor, Ga site).", "Measured on GaAs (F-43m): defect level below the conduction band 5.91 meV, or 0.00591 eV (for C, donor, Ga site).", "Measured on GaAs (F-43m): defect level below the conduction band 5.91 meV (for C, donor, Ga site).", "Measured on GaAs (F-43m): defect level below the conduction band 0.006 eV (for C, simple donor)."], "ground_state": {"method": "r²SCAN", "program": "our DFT code", "energy_above_hull_meV_per_atom": 0, "magnetic_order": "none"}, "notes_on_the_results": {"notes": ["Charges from +1 to −3 were calculated, in a supercell of 54 atoms whose images lie 12.0 Å apart. There, at one mean-value k-point, away from Γ, VASP relaxed 17 defect structures with PBEsol, and then, with r²SCAN, the best at each charge that the defect held. A relaxation stops, often at its first step in the second functional, once it is predicted to gain under 4 meV more in the first or 8 meV in the second, and that gain is counted. One that runs out of steps may have up to 50 meV left. The size correction (after Kumagai and Oba) uses a static permittivity of 13.6.", "Aligned by the mean electrostatic potential, HSE06's valence-band top lies 0.16 eV below r²SCAN's, and its conduction-band bottom 0.25 eV above r²SCAN's, whose gap is 0.94 eV with the supercell's settings. Unless it is said below, a deep level stays put while those edges move, so its depth changes by that edge's shift.", "With r²SCAN, VASP also relaxed the states that are stable or nearly so in a larger supercell, of 128 atoms whose images lie 16.0 Å apart, and corrected them likewise. That changed their energies by −0.22 eV at +1, −0.06 eV at 0 and +0.02 eV at −1. The results include those changes, while the structures, the relaxation that follows a capture and any other state's energy are the first cell's. Counting from the valence-band top, the first cell alone gave (+1/0) at 0.71 eV; (0/−1) at 1.11 eV. A still larger cell might move (+1/0) and the formation energy by up to as much again, either way.", "At a charge of +1, it has 4 As at 2.13 Å, where Ga had 4 As at 2.45 Å. At a charge of 0, with one unpaired electron, it has 4 As at 2.13 to 2.18 Å, where Ga had 4 As at 2.45 Å. At a charge of −1, it has 4 As at 2.14 to 2.21 Å, where Ga had 4 As at 2.45 Å.", "At a charge of 0 the defect can capture a hole from the valence-band top, which frees 0.86 eV. The atoms then move, by 1.7 amu^½ Å in mass-weighted distance, and give 0.13 eV to phonons, so the emission peaks at 0.73 eV. Of that relaxation, 0.02 eV is the correction for the cell's size, mostly for the ions' polarisation beyond it. The motion and its forces are only those within the cell. By the forces that set off that motion, the phonons' mean energy is 25 meV, and so the Huang–Rhys factor is 5.3. That makes the band 0.14 eV wide at half its height in the cold, and 0.20 eV at 300 K. The two states' parabolas cross 1.00 eV up, which is the classical barrier to capture without light. Any error in HSE06's gap passes into these energies. Stiff modes rule the phonons' mean energy, so the Huang–Rhys factor is a lower bound. In our tests in GaN, this method's emission peaks were 0.15 to 0.9 eV too low.", "These further numbers aren't settled. At a charge of 0 the search for a trapped electron found one that is bound by 0.56 eV, but only 20% of it lies on its leading atom. The distortion that traps the electron costs 0.18 eV, so that its light would peak at 0.61 eV.", "With the Fermi level at the valence-band top, the formation energy is 9.28 eV at a charge of −3. By these runs that charge is never stable, and in a larger cell the defect may not keep it.", "At a charge of −2, where it isn't stable, the last carriers may be the band's own, which only so small a cell holds near the defect. The level (0/−1) lies inside r²SCAN's own conduction band, and would leave the gap if it moved with that edge to HSE06's. Only the nearest neighbours are listed, so longer bonds may be left out.", "The functionals r²SCAN, HSE06 and DD-RSH-CAM agree that this defect can turn positive (a donor level), but not on whether it can also turn negative (an acceptor level): in r²SCAN and DD-RSH-CAM it is stable at a charge of +1, 0 and −1; in HSE06 at +1 and 0. A level counts here however deep it is, and needn't dope the crystal. Of the levels that can be compared, (+1/0) differs most: r²SCAN, HSE06 and DD-RSH-CAM put it 64%, 81% and 69% of the way up their gaps, and differ by 17% of the gap. These results aren't independent: each hybrid starts from r²SCAN's structures and spins and tries no other charge, and r²SCAN takes HSE06's band edges.", "Across a series of dopants on Ga's site in this crystal, r²SCAN, HSE06 and DD-RSH-CAM mostly agree on the trend of the levels that all three give as values. Among 19 dopants, 142 pairs of those levels have the same charges and lie at least 5% of the gap apart in some functional, and all three put 128 of these pairs in the same order. That leaves out any level that one of them doesn't settle, on which they may agree less. On whether a dopant can turn positive, negative, both or neither anywhere in the gap, they agree for 26 of the 29 whose stable charges all three give.", "The remaining notes are on the crystal's structure and ground state.", "At its size, the gap in r²SCAN is typically 20 to 40% too narrow, by our tests, and can be under half the real one."]}, "run_times": {"this_property": ["Our DFT code, r²SCAN single point (2 atoms, 6×6×6 k-mesh): 3 s on 4 vCPUs (AMD EPYC).", "Our DFT code, HSE06 single point with band energies (2 atoms, 7×7×7 k-mesh, bands at 1 k-point): 8 s on 16 vCPUs (AMD EPYC).", "Our DFT code, r²SCAN single point with band energies (2 atoms, 7×7×7 k-mesh, bands at 4 k-points): 4 s on 4 vCPUs (AMD EPYC).", "Our DFT code, r²SCAN DFPT Γ-point phonons, permittivity and Born charges with their ground state (2 atoms, 8×8×8 k-mesh, further k-points of its own for the field's response): 16 s on 4 vCPUs (Intel Xeon).", "pydefect, finite-size charge corrections, 27 runs: 1 to 3 s each on 4 vCPUs, summing to 50 s.", "Its runs, timed or not, include those on the perfect crystal, and any on an element, but not those behind its hull of competing phases."]}}